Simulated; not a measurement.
{"material": "amorphous Si₉₀Zr₁₀ oxynitride with 20% N", "family": "silicate glasses and oxynitrides", "design": {"base": "Si", "second": "Zr", "second_percent": 10, "third": null, "third_percent": 0, "fourth": null, "fourth_percent": 0, "nitrogen": 20}, "nominal_atomic_percent": {"N": 12.9, "O": 51.61, "Si": 31.94, "Zr": 3.55}, "method": "One cell of this glass, which learned potentials quenched from the melt and DFT then relaxed. One cell's values scatter about the glass's. Springs kept the hot anions from pairing. So fast a quench leaves more disorder than a real glass has, and the composition may really crystallise or unmix. VASP then calculated the cells in r²SCAN+rVV10 at one k-point, without spin. A cell counts as relaxed if no force is over 0.15 eV/Å. A learned potential proposes how the ions follow a strain or a field, and directions in which it slides are pinned. That can leave one cell's modulus a fifth too high. The moduli are Voigt's averages, an upper bound. Neighbours are counted within 1.32 times the cation's usual distance to its three nearest anions, and their means are over the cations. The mean bond length averages each kind of bond's median. The formation energy is from the elements' crystals and molecules, whose runs had their own cutoff and k-meshes, with no correction. The electrons' responses are plain r²SCAN's. The spectrum is of independent electrons on a finer mesh, with the empty bands raised by HSE06's shift. Tauc's line is fitted where α is 30,000 to 200,000 per cm, and no gap is given where it ends well below the cells' lowest transitions. The index is at 633 nm, from ε∞ in a finite field, with that spectrum's dispersion.", "check_against_measurements": {"summary": "Against measurements on dense films and bulk glasses of oxides and oxynitrides, this method's mean error, and its root-mean-square error in a change, were: density 1% low and 5% (45 cases); Young's modulus 18% low and 21% (29 cases); index 1% high and 3% (34 cases); dielectric constant κ 3% low and 37% (76 cases); Tauc gap 13% low and 23% (31 cases, and 1 with no value). Over amorphous materials of all sorts, they were 1% high and 2% for 50 bond lengths, and 1% high and 13% for 53 coordination numbers. No formation energy or thermal conductivity was compared.", "properties": {"density": {"bar": "met", "least_change_taken_as_resolved": "12%"}, "Young's modulus": {"bar": "missed, with an error in a change of 21% (23% among films), against a bar of 11% and 64% for predicting no change", "least_change_taken_as_resolved": "26%"}, "refractive index": {"bar": "missed, with an error in a change of 4.1% among films, against a bar of 3.5% and 19% for predicting no change", "least_change_taken_as_resolved": "7%"}, "dielectric constant κ": {"bar": "missed, with an error in a change of 37% (45% among films), against a bar of 15% and 90% for predicting no change", "least_change_taken_as_resolved": "45%"}, "Tauc gap": {"bar": "missed, with an error in a change of 23%, against a bar of 9% and 39% for predicting no change", "least_change_taken_as_resolved": "26%"}, "mean bond length": {"bar": "missed, with an error in a change of 2.7% among films, against a bar of 2% and 22% for predicting no change", "least_change_taken_as_resolved": "4%"}, "mean coordination number": {"bar": "missed, with an error in a change of 13% (15% among films), against a bar of 10% and 69% for predicting no change", "least_change_taken_as_resolved": "17%"}}}, "atoms_in_the_cell": {"N": 14, "O": 53, "Si": 33, "Zr": 4}, "density_g_per_cm3": 2.835, "youngs_modulus_gpa": 108.645, "mean_coordination": 4.135, "mean_bond_length_angstrom": 1.71, "formation_energy_ev_per_atom": -2.532, "static_dielectric_constant": 6.239, "refractive_index": 1.69, "tauc_gap_ev": 4.494, "bulk_modulus_gpa": 73.406, "shear_modulus_gpa": 43.343, "electronic_dielectric_constant": 2.796, "hse06_gap_between_levels_at_gamma_ev": 4.294, "failures": [], "structure_from_the_learned_potential": {"cubic_cell_side_angstrom": 11.129, "positions_angstrom": {"N": [[11.116, 0.458, 2.661], [3.342, 2.751, 10.902], [1.201, 6.606, 2.799], [6.99, 8.306, 2.486], [2.252, 0.618, 6.318], [6.519, 1.972, 4.229], [6.454, 5.622, 7.499], [2.442, 4.675, 1.722], [4.984, 4.553, 5.923], [2.019, 1.898, 8.721], [9.464, 2.882, 4.015], [8.118, 7.184, 9.281], [4.76, 3.046, 2.196], [9.778, 5.843, 3.724]], "O": [[2.283, 1.967, 2.153], [1.743, 6.751, 10.933], [7.41, 0.302, 6.294], [2.549, 10.498, 1.594], [7.721, 4.318, 9.228], [3.491, 9.409, 6.048], [10.635, 8.733, 3.71], [4.166, 8.748, 3.644], [6.993, 6.198, 4.766], [6.95, 2.881, 6.835], [2.785, 3.227, 6.345], [7.728, 6.024, 0.886], [0.7, 9.752, 5.747], [8.777, 8.416, 0.362], [8.803, 10.291, 2.736], [10.806, 8.775, 9.911], [9.136, 5.634, 7.417], [10.987, 9.291, 1.347], [5.552, 4.238, 10.77], [10.951, 5.322, 0.841], [10.05, 8.707, 7.522], [9.012, 9.538, 5.377], [8.389, 1.673, 2.249], [0.337, 5.218, 8.446], [6.158, 7.821, 11.08], [0.56, 10.658, 8.272], [4.955, 7.338, 5.845], [10.813, 2.824, 1.685], [9.814, 3.168, 8.241], [7.068, 10.949, 0.267], [8.226, 10.006, 9.149], [6.156, 9.573, 5.06], [3.705, 1.925, 4.351], [4.971, 0.218, 2.849], [11.041, 7.295, 5.461], [0.79, 3.413, 10.532], [7.418, 8.733, 7.135], [4.951, 3.285, 8.489], [8.123, 1.549, 9.567], [10.694, 4.27, 5.992], [2.69, 5.789, 7.008], [9.315, 3.449, 10.896], [2.989, 5.223, 4.463], [9.634, 10.925, 10.992], [7.371, 4.217, 2.801], [4.791, 9.363, 1.467], [5.107, 6.457, 1.98], [4.924, 1.321, 6.434], [3.435, 5.129, 9.549], [2.592, 10.579, 3.929], [1.554, 8.152, 8.202], [0.747, 4.088, 3.813], [1.205, 0.922, 0.081]], "Si": [[10.378, 10.031, 2.659], [1.547, 0.708, 7.823], [11.024, 7.037, 3.803], [5.827, 4.0, 7.332], [3.43, 1.815, 5.93], [10.027, 1.849, 2.666], [1.822, 2.167, 10.316], [10.053, 9.362, 0.051], [6.463, 1.6, 5.959], [8.197, 0.086, 10.272], [10.741, 3.787, 0.406], [10.35, 4.556, 7.524], [0.319, 9.07, 8.475], [3.293, 4.736, 5.988], [10.381, 4.296, 4.407], [2.239, 10.282, 5.451], [1.336, 5.953, 1.101], [10.489, 8.835, 5.631], [1.505, 0.63, 1.658], [8.736, 3.061, 9.448], [7.846, 2.756, 3.412], [7.698, 7.308, 10.971], [7.498, 9.843, 5.945], [3.191, 3.125, 1.446], [4.969, 1.845, 3.373], [7.861, 5.716, 8.388], [5.887, 6.028, 5.93], [4.693, 8.753, 5.164], [8.461, 8.616, 8.363], [1.92, 5.087, 3.306], [4.257, 3.813, 9.876], [3.71, 10.079, 2.695], [5.613, 7.939, 1.518]], "Zr": [[5.837, 4.682, 1.451], [1.963, 6.228, 8.842], [6.903, 10.344, 2.151], [7.891, 6.416, 3.048]]}}, "structure_relaxed_by_dft": {"cubic_cell_side_angstrom": 11.101, "positions_angstrom": {"N": [[11.088, 0.461, 2.656], [3.33, 2.732, 10.861], [1.217, 6.599, 2.792], [6.962, 8.259, 2.472], [2.237, 0.619, 6.303], [6.499, 1.966, 4.228], [6.431, 5.609, 7.486], [2.445, 4.67, 1.704], [4.983, 4.524, 5.895], [1.961, 1.945, 8.677], [9.449, 2.878, 4.017], [8.115, 7.154, 9.269], [4.762, 3.035, 2.18], [9.777, 5.826, 3.721]], "O": [[2.283, 1.964, 2.144], [1.739, 6.76, 10.9], [7.39, 0.288, 6.286], [2.53, 10.473, 1.571], [7.695, 4.297, 9.197], [3.472, 9.384, 6.03], [10.6, 8.7, 3.702], [4.137, 8.716, 3.621], [7.002, 6.183, 4.773], [6.95, 2.867, 6.823], [2.761, 3.225, 6.321], [7.698, 5.987, 0.887], [0.681, 9.745, 5.732], [8.768, 8.379, 0.379], [8.777, 10.265, 2.738], [10.768, 8.74, 9.878], [9.11, 5.614, 7.384], [10.977, 9.262, 1.352], [5.554, 4.193, 10.738], [10.909, 5.345, 0.848], [10.032, 8.68, 7.497], [8.983, 9.5, 5.365], [8.364, 1.676, 2.242], [0.338, 5.239, 8.44], [6.14, 7.79, 11.04], [0.543, 10.644, 8.258], [4.934, 7.305, 5.811], [10.788, 2.834, 1.693], [9.808, 3.164, 8.236], [7.041, 10.902, 0.267], [8.208, 9.981, 9.113], [6.128, 9.545, 5.047], [3.688, 1.921, 4.335], [4.949, 0.213, 2.844], [11.041, 7.275, 5.462], [0.791, 3.447, 10.523], [7.394, 8.681, 7.118], [4.929, 3.262, 8.451], [8.102, 1.542, 9.551], [10.707, 4.251, 5.99], [2.698, 5.782, 6.989], [9.282, 3.45, 10.883], [3.012, 5.221, 4.44], [9.611, 10.89, 10.971], [7.359, 4.213, 2.811], [4.762, 9.334, 1.452], [5.048, 6.434, 1.947], [4.904, 1.314, 6.418], [3.447, 5.122, 9.54], [2.569, 10.551, 3.906], [1.575, 8.156, 8.177], [0.768, 4.083, 3.808], [1.177, 0.94, 0.072]], "Si": [[10.354, 10.007, 2.66], [1.528, 0.721, 7.806], [11.018, 7.022, 3.804], [5.82, 3.984, 7.312], [3.412, 1.815, 5.912], [10.004, 1.85, 2.668], [1.794, 2.185, 10.28], [10.037, 9.327, 0.059], [6.447, 1.588, 5.949], [8.172, 0.077, 10.25], [10.705, 3.805, 0.421], [10.338, 4.551, 7.513], [0.323, 9.05, 8.454], [3.294, 4.724, 5.963], [10.377, 4.288, 4.409], [2.221, 10.257, 5.433], [1.337, 5.956, 1.099], [10.458, 8.804, 5.637], [1.492, 0.636, 1.646], [8.715, 3.051, 9.432], [7.83, 2.751, 3.42], [7.683, 7.28, 10.95], [7.471, 9.802, 5.936], [3.19, 3.118, 1.43], [4.955, 1.84, 3.361], [7.84, 5.699, 8.366], [5.874, 6.006, 5.916], [4.667, 8.722, 5.14], [8.44, 8.582, 8.348], [1.937, 5.083, 3.29], [4.25, 3.786, 9.846], [3.691, 10.053, 2.674], [5.58, 7.91, 1.501]], "Zr": [[5.837, 4.68, 1.436], [1.983, 6.229, 8.823], [6.879, 10.304, 2.158], [7.89, 6.395, 3.053]]}}, "run_times": ["melt and quench on the learned potential PET-MAD-S 1.6 (with VASP's single points, to correct its pressure), 6 runs (96 to 104 atoms): 5,662 to 7,794 s each on 4 vCPUs (AMD EPYC, Intel Xeon).", "r²SCAN+rVV10 relaxation in VASP, 6 runs (96 to 104 atoms): 291 to 458 s each on 16 vCPUs (AMD EPYC, Intel Xeon).", "r²SCAN response to a field in VASP, 4 runs (96 to 104 atoms): 731 to 1,490 s each on 16 vCPUs (AMD EPYC, Intel Xeon).", "r²SCAN response to a field in VASP (again, by damped steps, as the Born charges had missed their sum rule), 2 runs (96 to 104 atoms): 2,917 to 3,213 s each on 16 vCPUs (AMD EPYC).", "r²SCAN+rVV10 force constants in VASP, 4 runs (96 to 104 atoms): 354 to 679 s each on 16 vCPUs (AMD EPYC, Intel Xeon).", "r²SCAN+rVV10 elastic constants in VASP, 6 runs (96 to 104 atoms): 730 to 1,208 s each on 16 vCPUs (AMD EPYC, Intel Xeon).", "HSE06 levels in VASP, 4 runs (96 to 104 atoms): 101 to 267 s each on 16 vCPUs (AMD EPYC, Intel Xeon).", "r²SCAN optical spectrum in VASP, 4 runs (96 to 104 atoms): 346 to 881 s each on 16 vCPUs (AMD EPYC, Intel Xeon)."]}